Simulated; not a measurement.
{"formula": "Y2AgAl3", "space_group": "Cm", "property": "orbital make-up of the electronic states", "method": {"name": "r²SCAN, with Löwdin's projections of the states", "program": "our DFT code", "known_error": "In our tests on 61 crystals, our DFT code and VASP agreed within 0.05 eV on a centre and 1 point on a share nine times in ten, but another choice of orbitals often changes a share by 10 to 60% of itself, and typically moves a centre by 0.1 eV, or by 0.3 for an early metal's d and 0.7 for a metal's p."}, "notes": ["Our DFT code projects the states on free atoms' orbitals, made orthogonal by Löwdin's method, and our own script averages over energy, so counts and shares are approximate.", "A shell's centre is the mean energy of the middle 80% of its filled states, over all its element's atoms, and its marks are the means around their 10% and 90% points. Its count includes its share of the bonds, so a formally empty shell has one too.", "Energies are from the Fermi level, and states are counted down to −12 eV, or −17 for Y 4d and Al 3p. A shell may have gaps between its marks, so its centre is a mean and needn't be a level. Weight in a distant band can pull a mark far out, and the centre too.", "Densities of states are of both spins, and are converged to about 5%, except beside narrow peaks and in dips. Those at the Fermi level are averaged over about 0.1 eV, so beside a steep edge they take in its tail.", "The rest of the states lies in shells that aren't named, such as most elements' outer s, or in no orbital, as between the atoms. Most metals' empty p shells aren't projected on, so their neighbours' counts and shares take in part of that weight.", "The d shell of Y is wide enough to take in part of the neighbours' states, so its weight in the filled states and at the Fermi level can be too high."], "caution": "The crystal's structure or ground state is in some doubt; see the notes after the results.", "structure": {"cell": {"a": 10.578, "b": 4.538, "c": 7.225, "beta": 132.39}, "sites": [["Y", "2a", 0, 0, 0], ["Y", "2a", 0.0728, 0, 0.5741], ["Ag", "2a", 0.3684, 0, 0.5674], ["Al", "2a", 0.3718, 0, 0.1663], ["Al", "2a", 0.6958, 0, 0.9883], ["Al", "2a", 0.6996, 0, 0.3998]], "relaxed_in": "r²SCAN", "starting_structure": "a calculated one from the Alexandria database"}, "values": {"filled_shells": {"Y 4d": {"electrons_per_atom": 2.1, "centre_eV": -1.96, "lower_mark_eV": -5.6, "upper_mark_eV": -0.2}, "Ag 4d": {"electrons_per_atom": 9.7, "centre_eV": -5.43, "lower_mark_eV": -6.0, "upper_mark_eV": -4.6}, "Al 3p": {"electrons_per_atom": 2.4, "centre_eV": -2.52, "lower_mark_eV": -6.0, "upper_mark_eV": -0.6}}, "states_at_the_fermi_level_per_eV_per_atom": 0.46, "mean_states_per_eV_per_atom_in_ranges_from_the_fermi_level": {"−1.5 to 0 eV": 0.57, "−0.3 to 0 eV": 0.54, "0 to 0.3 eV": 0.43, "0 to 1.5 eV": 0.47}, "shares_at_the_fermi_level_percent": {"Y 4d": 60, "Al 3p": 29, "Ag 4d": 2, "the rest": 10}, "states_at_the_fermi_level_per_eV_per_atom_of_its_element": {"Y 4d": 0.83, "Ag 4d": 0.061, "Al 3p": 0.27}}, "ground_state": {"method": "r²SCAN", "program": "our DFT code", "energy_above_hull_meV_per_atom": 21, "magnetic_order": "ferromagnetic"}, "notes_on_the_results": {"notes": ["Within 1.5 eV of the Fermi level the density of states, per eV and atom and averaged over about 0.1 eV, is highest (0.67) at −1.45 eV. Within 1.5 eV of the Fermi level it is lowest (0.42) at +0.15 eV.", "The remaining notes are on the crystal's structure and ground state.", "Learned potentials relaxed some other structures of this formula and put them higher, and DFT didn't calculate them, so one may still be lower.", "DFT often gives a metal weak moments that the real one lacks, so this one's may not be real."]}, "run_times": {"this_property": ["Our DFT code, r²SCAN single point with density of states (6 atoms, 9×9×9 k-mesh, 17×17×17 k-mesh for the density of states, spin-polarised): 2.1 min on 16 vCPUs (AMD EPYC)."]}}